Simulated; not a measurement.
{"formula": "Mg8PdGa2", "space_group": "C2/m", "property": "electric field gradients and quadrupole couplings", "method": {"name": "r²SCAN", "program": "our DFT code", "known_error": "In our tests on 74 crystals, 83 quadrupole couplings of various elements lay typically 10% from the measured ones, and within 25% four times in five, though small ones can be far off."}, "notes": ["The gradients are for atoms at rest. Vzz is the tensor's principal value of largest size. A coupling is the size of eQVzz/h, for the isotope's tabulated quadrupole moment Q (Stone, IAEA, INDC(NDS)-0833, 2021). A site's number counts its element's sites in the structure's order.", "The gradient at Pd is what is left of large parts that cancel. In our repeats of gradients over 0.3 × 10²¹ V/m² that passed our other checks, our DFT code's and VASP's sizes differed by over a quarter at 3 of 36 sites of Pd and 12 of 55 of Pt."], "caution": "Some of these results are doubtful; see the notes after them.", "structure": {"cell": {"a": 15.504, "b": 4.577, "c": 6.692, "beta": 113.96}, "sites": [["Mg", "4i", 0.0997, 0, 0.4345], ["Mg", "4i", 0.1614, 0, 0.9297], ["Mg", "4i", 0.3133, 0, 0.7362], ["Mg", "4i", 0.4789, 0, 0.2126], ["Pd", "2a", 0, 0, 0], ["Ga", "4i", 0.3204, 0, 0.3239]], "relaxed_in": "r²SCAN", "starting_structure": "a calculated one from the Alexandria database"}, "values": {"sites": {"Mg1": {"Vzz_1e21_V_per_m2": 2.11, "asymmetry": 0.45, "isotope": "25Mg", "quadrupole_coupling_size_MHz": 10.1, "highest_NQR_line_MHz": 2.94}, "Mg2": {"Vzz_1e21_V_per_m2": -0.6, "asymmetry": 0.5, "isotope": "25Mg", "quadrupole_coupling_size_MHz": 2.89, "highest_NQR_line_MHz": 0.83}, "Mg3": {"Vzz_1e21_V_per_m2": -0.46, "asymmetry": 0.08, "isotope": "25Mg", "quadrupole_coupling_size_MHz": 2.23, "highest_NQR_line_MHz": 0.668}, "Mg4": {"Vzz_1e21_V_per_m2": 1.19, "asymmetry": 0.75, "isotope": "25Mg", "quadrupole_coupling_size_MHz": 5.72, "highest_NQR_line_MHz": 1.58}, "Pd": {"Vzz_1e21_V_per_m2": -2.47, "asymmetry": 0.15, "isotope": "105Pd", "quadrupole_coupling_size_MHz": 39.4, "highest_NQR_line_MHz": 11.8}, "Ga": {"Vzz_1e21_V_per_m2": 3.03, "asymmetry": 0.69, "Vzz_axis": "at 53° to its shortest bond (to Mg)", "isotope": "69Ga", "quadrupole_coupling_size_MHz": 12.5, "highest_NQR_line_MHz": 6.74}}}, "ground_state": {"method": "r²SCAN", "program": "our DFT code", "energy_above_hull_meV_per_atom": 23, "magnetic_order": "none"}, "notes_on_the_results": {"notes": ["At Ga, a coarser mesh of k-points changes the gradient by 7%.", "By Löwdin's projections, Ga's p orbital along the axis of Vzz holds 1.27 electrons, and the two across it 1.34 each on average. These counts move charge from anions to cations, so they compare only between sites with like neighbours, and to about 0.03 electron. In our tests an imbalance of under 0.2 electron followed the gradient poorly.", "At Mg1, Mg2, Mg3, Mg4 and Pd, a coarser mesh of k-points may change the gradient by up to a quarter, or by 0.04 × 10²¹ V/m² where it is small."]}, "run_times": {"this_property": ["Our DFT code, r²SCAN single point with electric field gradients, 2 runs (11 atoms): 13 s (432 k-points) and 17 s (960 k-points) on 16 vCPUs (AMD EPYC).", "Our DFT code, r²SCAN single point (11 atoms, 432 k-points): 12 s on 16 vCPUs (AMD EPYC).", "Together these used 11 vCPU-minutes."]}}